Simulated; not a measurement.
{"formula": "BiCoO(PO4)", "space_group": "P2_1/c", "property": "lattice thermal conductivity", "of": {"temperature_K": 600}, "method": {"name": "the phonons' Boltzmann equation with three-phonon, four-phonon and isotope scattering but none by spins, and wave-like tunnelling between branches, on forces from r²SCAN+U", "program": "The DFT code, phono3py 4.13 and FourPhonon 1.3, with our own scripts for the force constants", "known_error": "In our test of r²SCAN near 300 K on 7 crystals with such strongly damped phonons, it was typically a factor of 1.4 from the measured value, and mostly too low. None of those was a metal or a magnet, or held hydrogen."}, "notes": ["The conductivity is a mean over directions, for the perfect lattice as it is at 0 K, whether or not that survives to this temperature.", "The force constants were fitted to the forces in 36 randomly displaced supercells, with Born charges found by perturbation theory with PBEsol+U, on the crystal as relaxed in that, with a U of 3.32 eV on Co.", "The forces are those of the antiferromagnetic state that was calculated, at 0 K. Heat that the spins carry is left out, and so is their scattering of phonons. That scattering would lower the lattice's part, above all where the spins are disordered. In our test at 300 K, MnF₂, MnO and MnTe, and NiO and Fe₂O₃ with a U, came out at 0.7 to 1.4 times their measured conductivities, but Cr₂O₃ at 3.4 times.", "The strongest bonds set the cubic forces' share, which says little of a loosely held atom.", "The carriers' medians are weighted by the heat that each mode carries, and that of the free path needn't be the product of the other two. These medians follow whichever modes still carry the heat, so more scattering can raise them.", "Branches are counted from the lowest at each wavevector.", "The phonons' mesh has 135 wavevectors, and a listed mode's share of the heat is that of all its equivalent wavevectors together. The modes nearest Γ also stand for the longer waves that the mesh misses, so their shares, and those of the lowest frequencies, depend on the mesh. The four-phonon rates are sampled at random, so the lifetime and share of a mode that is scattered mostly that way can be far off.", "Tunnelling between branches is in the conductivity, and is left out of the shares of the heat and of the medians.", "The heat capacity and the diffusivity too are the vibrations' alone.", "Wavevectors q are in the reciprocal axes of the conventional cell.", "The vibrations are calculated without spin–orbit coupling, which can shift them with such heavy atoms.", "The remaining notes are on the crystal's structure and ground state.", "In our tests on oxides, the gap in r²SCAN with a U missed measured ones by 0.5 eV on average, and was about as often too wide as too narrow.", "With spin–orbit coupling a gap in r²SCAN+U is usually too narrow, so it needn't be nearer the real one than the gap without.", "r²SCAN+U can choose the wrong magnetic order, or give one to a crystal that really has none."], "caution": "Some of these results are doubtful; see the notes after them.", "values": {"conductivity_W_per_m_K": 1.4, "conductivity_by_axis_W_per_m_K": {"a": 1.4, "b": 1.3, "c": 1.4}, "isotopically_pure_conductivity_W_per_m_K": 1.4, "conductivity_in_100_nm_grains_W_per_m_K": 1.2, "conductivity_by_axis_within_one_100_nm_grain_W_per_m_K": {"a": 1.2, "b": 1.2, "c": 1.3}, "frequency_below_which_heat_is_carried_in_100_nm_grains_cm-1": {"50%": 48, "90%": 379}, "percent_of_heat_by_the_lowest_three_branches_in_100_nm_grains": 61, "lattice_thermal_diffusivity_mm2_per_s": 0.48, "isochoric_heat_capacity_MJ_per_m3_K": 2.89, "heat_carriers": {"median_free_path_nm": 11, "median_speed_km_per_s": 2.3, "median_lifetime_ps": 4.3, "percent_of_heat_capacity_that_carries_half_the_heat": 0.47}, "frequency_below_which_heat_is_carried_cm-1": {"50%": 45, "90%": 254}, "percent_of_heat_by_frequency_cm-1": {"0 to 100": 80, "100 to 200": 8, "200 to 300": 3, "300 to 400": 2, "400 to 500": 3, "500 to 600": 3, "over 600": 2}, "percent_of_heat_by_branch": {"1": 27, "2": 22, "3": 17, "4": 3, "5": 7, "6": 0, "7 to 96": 23}, "modes_that_carry_the_most_heat": [{"branch": 3, "at": "q = (1/9, 0, 0)", "equivalent_wavevectors": 2, "frequency_cm-1": 36, "speed_km_per_s": 4.4, "lifetime_ps": 16, "percent_of_heat": 7.7}, {"branch": 3, "at": "q = (0, 0, 1/5)", "equivalent_wavevectors": 2, "frequency_cm-1": 45, "speed_km_per_s": 4.2, "lifetime_ps": 8.1, "percent_of_heat": 4.6}, {"branch": 2, "at": "q = (1/9, 0, −1/5)", "equivalent_wavevectors": 2, "frequency_cm-1": 23, "speed_km_per_s": 2.3, "lifetime_ps": 22, "percent_of_heat": 3.8}, {"branch": 1, "at": "q = (0, 1/3, 0)", "equivalent_wavevectors": 2, "frequency_cm-1": 22, "speed_km_per_s": 2.1, "lifetime_ps": 19, "percent_of_heat": 3.5}, {"branch": 2, "at": "q = (1/9, 1/3, 0)", "equivalent_wavevectors": 4, "frequency_cm-1": 36, "speed_km_per_s": 2.6, "lifetime_ps": 7.4, "percent_of_heat": 3.0}, {"branch": 1, "at": "q = (1/9, 0, −1/5)", "equivalent_wavevectors": 2, "frequency_cm-1": 22, "speed_km_per_s": 2.4, "lifetime_ps": 16, "percent_of_heat": 2.8}, {"branch": 1, "at": "q = (1/9, 1/3, 0)", "equivalent_wavevectors": 4, "frequency_cm-1": 31, "speed_km_per_s": 2.3, "lifetime_ps": 7.7, "percent_of_heat": 2.5}, {"branch": 1, "at": "q = (0, 1/3, 1/5)", "equivalent_wavevectors": 4, "frequency_cm-1": 35, "speed_km_per_s": 2.3, "lifetime_ps": 7.5, "percent_of_heat": 2.3}], "heat_capacity_weighted_anharmonic_linewidth_percent_of_frequency": 6.2, "cubic_forces_at_classical_thermal_displacements_percent_of_harmonic": 19, "four_phonon_percent_of_heat_carrying_phonons_scattering": 18, "tunnelling_percent_of_conductivity": 39}, "structure": {"cell": {"a": 5.235, "b": 11.307, "c": 7.555, "beta": 113.29}, "sites": [["Bi", "4e", 0.075, 0.0992, 0.1902], ["Co", "4e", 0.4417, 0.0838, 0.817], ["P", "4e", 0.1892, 0.6513, 0.9765], ["O", "4e", 0.1287, 0.1723, 0.6114], ["O", "4e", 0.2388, 0.0222, 0.9843], ["O", "4e", 0.2706, 0.5821, 0.1666], ["O", "4e", 0.283, 0.5811, 0.8375], ["O", "4e", 0.3184, 0.7238, 0.5105]], "relaxed_in": "r²SCAN+U (U = 2.3 eV on Co)", "starting_structure": "a measured one from the Crystallography Open Database"}, "ground_state": {"method": "r²SCAN+U", "program": "dft", "energy_above_hull_meV_per_atom": 0, "magnetic_order": "antiferromagnetic"}, "notes_on_the_results": {"notes": ["Those differ slightly, which adds to the error of any difference between the runs, and can by itself fail a check.", "The conductivity would be 15% higher without four-phonon scattering, and unchanged in the relaxation-time approximation.", "Our own correction for the longest sound waves, which phono3py's mesh samples poorly, gives 12% of the conductivity.", "The grains' walls are taken to scatter every phonon. The conductivity in grains includes 0.54 W/(m K) of tunnelling, which was calculated again with the walls' scattering added to the modes' widths. The values by axis within one grain include tunnelling.", "Tunnelling isn't calculated again for the mean values without four-phonon scattering and with one isotope of each element, but is held at 0.54 W/(m K).", "By the fitted force constants, the lowest optical mode at Γ is 48 cm⁻¹, with 68% of its kinetic energy on Bi, 15% on Co and 13% on O; and the lowest mode of the waves that double the cell, at q = (0, 1/2, 0), is 32 cm⁻¹, with 60% of its kinetic energy on Bi, 18% on O and 15% on Co. Under 40 cm⁻¹ the fit can be off by tens of cm⁻¹, and can hide a weak instability. A mode can be low because its atoms are heavy, so these shares needn't show which atom is held most loosely.", "At 600 K its phonons are strongly damped. Heat then also shifts their frequencies, which is left out, and can change the value by a third or more.", "A separate calculation of its harmonic spectrum, by frozen waves, found no imaginary mode at its own wavevectors.", "The remaining notes are on the crystal's structure and ground state.", "The ground state's band edges weren't searched for again with spin–orbit coupling, so its gap with that may be too wide."]}, "run_times": {"this_property": ["Drawing of randomly displaced supercells: 8 s on 4 vCPUs (AMD EPYC).", "r²SCAN+U single point, 37 runs (spin-polarised): from 74 s (192 atoms, 1 k-point) to 29 min (320 atoms, 2 k-points) on 16 vCPUs, summing to 5.3 h.", "r²SCAN+U single point (320 atoms, 4 k-points, spin-polarised): 16 min on 32 vCPUs (AMD EPYC).", "r²SCAN+U single point, with its SCF unconverged, 2 runs (spin-polarised): 57 min (320 atoms, 1 k-point) and 3.3 h (256 atoms, 2 k-points) on 16 vCPUs (AMD EPYC).", "r²SCAN+U single point, 2 runs (spin-polarised): 69 min (320 atoms, 1 k-point) and 90 min (256 atoms, 2 k-points) on 32 vCPUs.", "PBEsol+U single point, 3 runs (64 atoms, spin-polarised): from 23 s (12 k-points) to 75 s (48 k-points) on 16 vCPUs (AMD EPYC), summing to 2.1 min.", "PBEsol+U search for the lowest filling of the orbitals (64 atoms, 4 k-points, spin-polarised, light settings): 3.5 min on 16 vCPUs (AMD EPYC).", "PBEsol+U relaxation (64 atoms, 12 k-points, spin-polarised, 6 steps): 56 s on 16 vCPUs (AMD EPYC).", "PBEsol+U single point with band energies, 3 runs (64 atoms, 48 k-points, spin-polarised): from 72 s (bands at 28 k-points) to 2.2 min (bands at 62 k-points) on 16 vCPUs (AMD EPYC), summing to 5.0 min.", "PBEsol+U DFPT permittivity and Born charges with their ground state (64 atoms, 12 k-points, 48-point k-mesh for the field's response in a reduced basis, spin-polarised): 17 min on 32 vCPUs (AMD EPYC).", "phono3py and FourPhonon, phonon Boltzmann transport with three-phonon scattering and randomly sampled four-phonon processes, after a fit of force constants to given forces (32 atoms, 135 three-phonon q-points): 9.5 min on 16 vCPUs (AMD EPYC).", "Together these used 260 vCPU-hours."]}}